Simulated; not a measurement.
{"formula": "Sr5(PO4)3F", "space_group": "P6_3/m", "property": "band gap under pressure", "method": {"name": "r²SCAN, from cells of slightly less and more volume with the shape and atoms relaxed, at 0 K", "program": "dft", "known_error": "In our tests of r²SCAN on nine mostly stiff crystals without moments, the gap's dE/d ln V was on average 1.0 eV from the measured one and its dE/dP 7 meV per GPa, though a soft crystal's error per GPa can be many times that."}, "notes": ["The remaining notes are on the crystal's structure and ground state.", "The gap in r²SCAN is typically 20 to 30% too narrow, by our tests."], "values": {"gap_slope_with_pressure_meV_per_GPa": 72.5, "gap_slope_with_log_volume_eV": -6.04, "least_direct_gap_slope_with_log_volume_eV": -6.08, "hydrostatic_bulk_modulus_GPa": 83.3}, "structure": {"cell": {"a": 9.725, "c": 7.299}, "sites": [["Sr", "4f", "1/3", "2/3", -0.0003], ["Sr", "6h", 0.0143, 0.2545, 0.25], ["P", "6h", 0.4001, 0.3679, 0.25], ["O", "6h", 0.1494, 0.6688, 0.25], ["O", "6h", 0.5362, 0.1197, 0.25], ["O", "12i", 0.0845, 0.3448, 0.5789], ["F", "2a", 0, 0, 0.25]], "relaxed_in": "r²SCAN", "starting_structure": "a measured one from the Crystallography Open Database"}, "ground_state": {"method": "r²SCAN", "program": "dft", "energy_above_hull_meV_per_atom": 0, "band_gap_eV": 6.06, "magnetic_order": "none"}, "notes_on_the_results": {"notes": ["With 2% less and more volume (steps of 0.02 in ln V), and the shape and atoms relaxed, the pressure changes by +1.75 and −1.58 GPa, which is a bulk modulus of 83.3 GPa. Each 1% of volume changes a by 0.36% and c by 0.28%.", "The r²SCAN gap changes by +121 meV when squeezed and by −121 meV when stretched, so dE/d ln V is −6.04 eV and dE/dP is 72.5 meV per GPa.", "The least direct gap changes by +122 meV when squeezed and by −121 meV when stretched, so its dE/d ln V is −6.08 eV and its dE/dP is 73.0 meV per GPa."]}, "run_times": {"this_property": ["r²SCAN relaxation in a fixed cell, 5 runs (42 atoms, 80 k-points): from 15 s (1 step) to 36 s (5 steps) on 16 vCPUs (AMD EPYC), summing to 2.0 min.", "r²SCAN single point with band energies, 3 runs (42 atoms, bands at 23 k-points): from 15 s (3×3×3 k-mesh) to 19 s (36 k-points) on 16 vCPUs (AMD EPYC), summing to 52 s.", "Together these used 46 vCPU-minutes."]}}